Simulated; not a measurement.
{"formula": "MgIn2S4", "space_group": "Fd-3m", "property": "surface energy and band edges", "of": {"face": "(1 1 0)", "termination": "half a plane of S, with half a plane of In at 0.11 Å, half a plane of S at 0.21 Å and MgInS2 at 2.02 Å beneath it as cut"}, "method": {"name": "r²SCAN on a slab, with HSE06 for the band edges that are marked so", "program": "dft", "known_error": "In our tests on ten faces, ionisation energies were on average 0.4 eV off in HSE06 and 0.8 in r²SCAN, and up to 1.1 and 1.7 too low (MgO), and seven faces' affinities 0.3 and 0.4 eV off on average, and up to 0.9 and 1.2; the surface energy is untested."}, "notes": ["The band edges are the crystal's own, and leave out the face's states in the gap.", "The cut isn't flat, but goes round some atoms.", "The cut breaks 9.7 In–S (2.63 Å) and 2.4 Mg–S (2.47 Å) bonds per nm², for the two new faces together.", "The slab is bare and stoichiometric. A learned potential (PET-OMat) chose its cut and starting positions, from which r²SCAN relaxed it, with its middle held. A reconstruction may have been missed.", "The remaining notes are on the crystal's structure and ground state.", "The gap in r²SCAN is typically 20 to 30% too narrow, by our tests."], "caution": "Some of these results are doubtful; see the notes after them.", "values": {"surface_energy_J_per_m2": 0.71, "ionisation_energy_eV": 6.88, "electron_affinity_eV": 4.67, "ionisation_energy_hse06_eV": 7.23, "electron_affinity_hse06_eV": 4.48, "gap_at_face_eV": 1.58, "filled_surface_states_above_valence_top_eV": 0.62, "tensile_surface_stress_averaged_over_directions_N_per_m": 0.1, "outer_atoms_move_out_from_slab_middle_A": {"S": 0.15}}, "structure": {"origin_choice": 2, "cell": {"a": 10.8}, "sites": [["Mg", "8a", 0.125, 0.125, 0.125], ["In", "16d", 0.5, 0.5, 0.5], ["S", "32e", 0.257, 0.257, 0.257]], "relaxed_in": "r²SCAN", "starting_structure": "a calculated one from the Materials Project", "slab": {"atoms": 70, "thickness_A": 19.1, "surface_cell": {"a": 7.64, "b": 10.8, "gamma": 90.0}}}, "ground_state": {"method": "r²SCAN", "program": "dft", "energy_above_hull_meV_per_atom": 0, "magnetic_order": "none"}, "notes_on_the_results": {"notes": ["Another cut of this face, which the learned potential puts about as low or lower, wasn't calculated to the end or failed a check.", "The remaining notes are on the crystal's structure and ground state.", "Only estimates put some other structures of this formula higher, so one may still be lower. They rest partly on a stored DFT result in the DFT code's r²SCAN+rVV10, shifted by a fit to the scale of the DFT code's r²SCAN, and partly on a structure that a learned potential relaxed, and DFT didn't."]}, "run_times": {"this_property": ["The learned potential PET-OMat, first guess at the structure, which DFT may not use (14 atoms): 10 s on 4 vCPUs (AMD EPYC).", "The learned potential PET-OMat, screening and relaxations of candidate slabs, 3 runs (at most 128 atoms): from 2.0 min (1 face) to 6.5 min (8 faces) on 16 vCPUs (AMD EPYC), summing to 11 min.", "r²SCAN relaxation in a fixed cell, 6 runs (cell with vacuum): from 38 s (42 atoms, 6 k-points, 7 steps) to 4.1 min (112 atoms, 6 k-points, 8 steps) on 16 vCPUs (AMD EPYC), summing to 10 min.", "r²SCAN single point, 12 runs: from 14 s (56 atoms, 2 k-points, cell with vacuum) to 3.8 min (84 atoms, 32 k-points, cell with vacuum) on 16 vCPUs (AMD EPYC), summing to 15 min.", "r²SCAN single point, 6 runs: from 11 s (14 atoms, 42 k-points) to 2.1 min (14 atoms, 680 k-points) on 4 vCPUs (AMD EPYC), summing to 5.0 min.", "r²SCAN single point with band energies, 3 runs (cell with vacuum): from 1.8 min (70 atoms, 6 k-points, bands at 14 k-points) to 4.3 min (112 atoms, 8 k-points, bands at 10 k-points) on 16 vCPUs (AMD EPYC), summing to 9.0 min.", "r²SCAN single point with band energies (14 atoms, 3×3×3 k-mesh, bands at 1 k-point): 6 s on 4 vCPUs (AMD EPYC).", "HSE06 single point with band energies (14 atoms, 3×3×3 k-mesh, bands at 1 k-point): 18 s on 16 vCPUs (AMD EPYC).", "HSE06 single point, 3 runs (cell with vacuum): from 8.5 min (56 atoms, 2 k-points) to 48 min (70 atoms, 3 k-points) on 16 vCPUs (AMD EPYC), summing to 70 min.", "Together these used 31 vCPU-hours.", "These runs were for 4 cuts of its faces together."]}}